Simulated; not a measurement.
{"formula": "Sr2Al2O5", "space_group": "Ima2", "property": "point defect", "of": {"defect": "interstitial O"}, "method": {"name": "r²SCAN supercell at one k-point, searched from several starting structures in PBEsol, corrected for its size, and set against HSE06's band edges", "program": "VASP 6.6.1, with our DFT code for the band edges and the permittivity, and pydefect 0.10.1 for the correction", "known_error": "This sort of defect wasn't checked systematically, but donors' levels deeper than 0.1 eV were 0.4 eV from measured ones on average, and anion vacancies' 0.6 eV, and localised holes were up to 0.8 eV too deep; formation energies were 0.5 eV off for Schottky and Frenkel pairs, nearly all in halides, and a like calculation of neutral oxygen vacancies was 0.8 eV off."}, "notes": ["Charges from 0 to −2 were calculated, in a supercell of 90 atoms whose images lie 11.4 Å apart. There, at one mean-value k-point, away from Γ, VASP relaxed eight defect structures with PBEsol, and then, with r²SCAN, the best at each charge that the defect held. A relaxation stops, often at its first step in the second functional, once it is predicted to gain under 4 meV more in the first or 8 meV in the second, and that gain is counted. One that runs out of steps may have up to 50 meV left. The size correction (after Kumagai and Oba) uses a static permittivity of 11 to 21 by axis.", "Only its likeliest places were calculated, so a lower one may have been missed. Only the nearest neighbours are listed, so longer bonds may be left out. HSE06 often makes so wide a gap too narrow, by a few tenths of an eV or, in the widest, by over 2 eV, so levels may lie further from one edge or both than is given, and one just inside the true gap may be missed. The edges' error also passes into the formation energies of charged states, and of those with a shallow or localised carrier.", "The remaining notes are on the crystal's structure and ground state.", "The gap in r²SCAN is typically 20 to 30% too narrow, by our tests."], "caution": "Some of these results are doubtful; see the notes after them.", "values": {"host_band_gap_eV": 4.57, "stable_charges": [0, -1, -2], "further_charges_may_be_stable": true, "transition_levels": [{"charges": "0/-1", "above_valence_band_eV": null, "below_conduction_band_eV": null}, {"charges": "-1/-2", "above_valence_band_eV": 1.58, "below_conduction_band_eV": 2.99, "kind": "hole localised at the defect"}], "formation_energy_with_fermi_level_at_valence_band_top_eV": {"0": null, "-1": 1.88, "-2": 3.46}, "formation_energy_with_fermi_level_in_mid_gap_eV": -1.11, "growth_for_these_energies": {"favours_the_defect": "most", "chemical_potentials_from_elements_at_0_K_eV": {"O": -1.1}, "in_equilibrium_with": ["the phases into which the crystal would decompose, in its place", "O₂ gas at 1000 K and 1 bar"]}, "opposite_growth": {"chemical_potentials_from_elements_at_0_K_eV": {"O": -5.2}, "in_equilibrium_with": ["the phases into which the crystal would decompose, in its place", "solid Sr₃Al₄O₉ (structure by analogy)", "solid Sr₁₀Al₆O₁₉ from the Materials Project", "solid Sr₆Al₇O₁₆ (structure by analogy)"], "adds_to_formation_energy_eV": 4.1}, "unpaired_electrons": {"-1": 1, "-2": 0}, "capture_of_a_carrier": {"charge_before": -1, "captures": "electron", "zero_phonon_line_eV": 2.99, "relaxation_energy_eV": 1.35, "mean_phonon_energy_meV": 63, "huang_rhys_factor": 21.5, "classical_barrier_to_nonradiative_capture_eV": 0.5, "emission_peak_if_radiative_eV": 1.64, "emission_width_at_300_K_eV": 0.75}}, "structure": {"cell": {"a": 14.867, "b": 5.547, "c": 5.423}, "sites": [["Sr", "8c", 0.1116, 0.0122, 0], ["Al", "4a", 0, 0, 0.4963], ["Al", "4b", 0.25, 0.572, 0.0237], ["O", "4b", 0.25, 0.6739, 0.33], ["O", "8c", 0.0072, 0.7478, 0.2474], ["O", "8c", 0.1414, 0.0489, 0.4858]], "relaxed_in": "r²SCAN", "starting_structure": "a calculated one from the Alexandria database"}, "ground_state": {"method": "r²SCAN", "program": "our DFT code", "energy_above_hull_meV_per_atom": 52, "magnetic_order": "none"}, "notes_on_the_results": {"notes": ["Aligned by the mean electrostatic potential, HSE06's valence-band top lies 0.83 eV below r²SCAN's, and its conduction-band bottom 0.19 eV above r²SCAN's, whose gap is 3.55 eV with the supercell's settings. Unless it is said below, a deep level stays put while those edges move, so its depth changes by that edge's shift.", "The level (0/−1) isn't given: a further hole may well be held like the one before it, but this method can't show how deeply. At the level (−1/−2) the hole is localised on a pair of O that were 2.61 Å apart. Its energy is taken from the orbital that it empties, in the distorted cell with that orbital filled, since r²SCAN would spread it out, and moves with the valence-band top from r²SCAN to HSE06. It isn't known whether the defect can turn positive.", "At a charge of −2, it has 2 Al at 1.88 to 1.94 Å and 4 Sr at 2.64 to 2.75 Å. At a charge of −1 the defect has the localised hole. It is shared by two O, which close from 2.61 to 2.37 Å and hold 52% and 30% of its orbital.", "These energies put the crystal 52 meV per atom above its competing phases of other formulas, so it is taken as level with them, which narrows the chemical potentials' range or fixes them. From its element at 0 K, whatever else that would form, it costs 1.10 eV less.", "At a charge of −1 the defect can capture an electron from the conduction-band bottom, which frees 2.99 eV. The atoms then move, by 2.3 amu^½ Å in mass-weighted distance, and give 1.35 eV to phonons, so the emission peaks at 1.64 eV. Of that relaxation, 0.44 eV is the correction for the cell's size, mostly for the ions' polarisation beyond it. The motion and its forces are only those within the cell. By the forces that set off that motion, the phonons' mean energy is 63 meV, and so the Huang–Rhys factor is 22. That makes the band 0.69 eV wide at half its height in the cold, and 0.75 eV at 300 K. The two states' parabolas cross 0.50 eV up, which is the classical barrier to capture without light. Any error in HSE06's gap passes into these energies. Stiff modes rule the phonons' mean energy, so the Huang–Rhys factor is a lower bound. The electron is taken from its band's edge, though by this method it first traps itself in this crystal, by perhaps 0.60 eV, which would lower the zero-phonon line by as much. In our tests in GaN, this method's emission peaks were 0.15 to 0.9 eV too low.", "These further numbers aren't settled. A state at a charge of 0 isn't counted, since this method can't put a further, loosely held hole on the same footing as the trapped first one. If it is counted, then by r²SCAN's own states, at 0, −1 and −2, without the trapped one, (0/−1) lies 0.58 eV above the valence-band top.", "By this method a hole also traps itself in the perfect crystal, by 0.48 eV, so no more than the rest of its depth binds it to the defect.", "These numbers aren't settled, and are only for information. With the Fermi level at the valence-band top, the formation energy came out at 1.78 eV or less at a charge of 0. A bound isn't a run's energy, but that of the next charge with a weakly bound carrier added.", "O₂ is taken as no richer than at 1000 K and 1 bar, and all else is at 0 K. With the Fermi level less than 2.84 eV below the conduction-band bottom its energy is below zero, so it would form until it had pushed the Fermi level back. No growth is in equilibrium with so unstable a crystal. Its own atoms' chemical potentials are on average 0.05 eV higher than those that are used, and one element's may be many times that, which would shift the formation energies, but not the levels."]}, "run_times": {"this_property": ["Our DFT code, r²SCAN single point (18 atoms, 36 k-points): 7 s on 4 vCPUs (AMD EPYC 9R45).", "Our DFT code, HSE06 single point (18 atoms, 32 k-points): 43 s on 16 vCPUs (Intel Xeon).", "Our DFT code, r²SCAN single point with band energies (18 atoms, 128 k-points, bands at 4 k-points): 37 s on 4 vCPUs (Intel Xeon Platinum 8259CL).", "Our DFT code, r²SCAN DFPT Γ-point phonons, permittivity and Born charges with their ground state (18 atoms, 36 k-points, further k-points of its own for the field's response): 77 s on 4 vCPUs (AMD EPYC).", "pydefect, finite-size charge corrections, 14 runs: 2 to 5 s each on 4 vCPUs, summing to 49 s.", "Its runs, timed or not, include those on the perfect crystal, and any on an element, but not those behind its hull of competing phases."]}}